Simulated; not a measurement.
{"formula": "Ca(NH3)2(BH4)2", "space_group": "Pbcn", "property": "phonon spectrum", "method": {"name": "harmonic phonons by finite displacements in r²SCAN+rVV10", "program": "The DFT code for the forces and phonopy 4.13 for the interpolation, with our own scripts for the force constants and sums", "known_error": "In our tests of r²SCAN on insulators without moments, the highest optical frequency at Γ, without any longitudinal shift, was typically 1.3% from the measured one (91 crystals) and the entropy at 298 K 1.2% (62), with nine in ten within about 6 and 4%, but one soft polar mode was 30% too low."}, "notes": ["The force constants are from frozen waves at 8 distinct wavevectors, on a superlattice that is at least 12 Å across.", "The LO–TO splitting is from Born charges and ε∞ found by perturbation theory with r²SCAN.", "The sums over the modes are given whether or not the crystal survives to each temperature, and leave out anharmonicity and thermal expansion.", "An instability between the calculated wavevectors could be missed, as could a weak one to a uniform strain.", "The Debye temperature is that of a Debye spectrum with the same mean frequency, and can lie far from the usual one, which rests on the sound waves.", "The dispersion's lines are in the reciprocal axes of the conventional cell, and run from Γ up to the wave that doubles the primitive cell. A point with * is interpolated, which is least sure for the lowest branches, and can make a real mode imaginary. At ζ = 0 the longitudinal modes have their shift for that direction. Only the lowest and the highest modes are listed, and … stands for the rest.", "Wavevectors q are in the reciprocal axes of the conventional cell.", "The remaining notes are on the crystal's structure and ground state.", "The gap in r²SCAN+rVV10 is typically 20 to 30% too narrow, by our tests."], "caution": "Some of these results are doubtful; see the notes after them.", "values": {"has_imaginary_modes": false, "highest_frequency_cm-1": 3543, "optical_frequencies_at_gamma_cm-1": [46, 62, 87, 92, 104, 105, 108, 109, 110, 113, 118, 119, 124, 124, 124, 125, 129, 132, 133, 135, 136, 137, 140, 142, 147, 152, 152, 155, 157, 160, 161, 162, 171, 174, 177, 181, 184, 187, 188, 202, 204, 208, 215, 215, 219, 220, 228, 228, 229, 255, 255, 256, 258, 259, 260, 262, 267, 268, 268, 275, 277, 278, 286, 290, 292, 300, 300, 310, 319, 325, 331, 332, 332, 348, 350, 364, 368, 369, 373, 378, 381, 404, 405, 427, 432, 433, 441, 452, 468, 473, 473, 477, 477, 479, 479, 480, 480, 481, 486, 486, 488, 491, 498, 505, 506, 1071, 1072, 1073, 1073, 1074, 1074, 1074, 1075, 1114, 1114, 1116, 1120, 1120, 1120, 1120, 1120, 1183, 1184, 1184, 1185, 1185, 1186, 1187, 1189, 1203, 1205, 1209, 1212, 1233, 1235, 1237, 1251, 1259, 1260, 1260, 1262, 1262, 1263, 1265, 1266, 1298, 1299, 1301, 1302, 1302, 1302, 1303, 1303, 1629, 1630, 1634, 1639, 1639, 1639, 1645, 1646, 1649, 1651, 1652, 1653, 1670, 1670, 1671, 1674, 2358, 2358, 2358, 2359, 2362, 2363, 2364, 2364, 2385, 2387, 2392, 2393, 2398, 2399, 2401, 2402, 2403, 2403, 2403, 2405, 2407, 2412, 2415, 2416, 2457, 2457, 2459, 2460, 2461, 2462, 2463, 2464, 3419, 3420, 3420, 3420, 3420, 3420, 3421, 3421, 3513, 3513, 3514, 3514, 3514, 3515, 3517, 3520, 3539, 3540, 3540, 3540, 3542, 3542, 3542, 3543], "frequencies_at_zone_boundary_cm-1": {"q = (0, 0, 1/2)": [31, 31, 42, 42, 73, 73, 89, 89, 109, 109, 110, 110, 117, 117, 117, 117, 125, 125, 128, 128, 134, 134, 138, 138, 140, 140, 141, 141, 150, 150, 154, 154, 159, 159, 166, 166, 175, 175, 188, 188, 190, 190, 203, 203, 212, 212, 217, 217, 229, 229, 239, 239, 256, 256, 257, 257, 259, 259, 264, 264, 269, 269, 276, 276, 284, 284, 292, 292, 300, 300, 312, 312, 330, 330, 333, 333, 350, 350, 367, 367, 373, 373, 377, 377, 405, 405, 430, 430, 434, 434, 468, 468, 472, 472, 476, 476, 477, 477, 481, 481, 484, 484, 485, 485, 499, 499, 508, 508, 1072, 1072, 1073, 1073, 1073, 1073, 1075, 1075, 1114, 1114, 1120, 1120, 1120, 1120, 1120, 1120, 1183, 1183, 1185, 1185, 1187, 1187, 1188, 1188, 1204, 1204, 1210, 1210, 1235, 1235, 1252, 1252, 1259, 1259, 1262, 1262, 1262, 1262, 1265, 1265, 1299, 1299, 1302, 1302, 1302, 1302, 1303, 1303, 1629, 1629, 1636, 1636, 1640, 1640, 1645, 1645, 1650, 1650, 1652, 1652, 1670, 1670, 1673, 1673, 2358, 2358, 2359, 2359, 2363, 2363, 2364, 2364, 2386, 2386, 2393, 2393, 2398, 2398, 2402, 2402, 2403, 2403, 2406, 2406, 2414, 2414, 2415, 2415, 2458, 2458, 2460, 2460, 2463, 2463, 2463, 2463, 3420, 3420, 3420, 3420, 3420, 3420, 3421, 3421, 3513, 3513, 3514, 3514, 3515, 3515, 3520, 3520, 3540, 3540, 3540, 3540, 3542, 3542, 3543, 3543], "q = (0, 1/2, 0)": [63, 63, 65, 65, 81, 81, 87, 87, 98, 98, 104, 104, 120, 120, 121, 121, 123, 123, 130, 130, 135, 135, 137, 137, 143, 143, 149, 149, 153, 153, 158, 158, 168, 168, 171, 171, 171, 171, 174, 174, 192, 192, 207, 207, 213, 213, 217, 217, 222, 222, 222, 222, 251, 251, 255, 255, 265, 265, 268, 268, 268, 268, 280, 280, 283, 283, 283, 283, 320, 320, 322, 322, 322, 322, 336, 336, 357, 357, 360, 360, 373, 373, 375, 375, 421, 421, 435, 435, 443, 443, 456, 456, 473, 473, 474, 474, 479, 479, 486, 486, 488, 488, 489, 489, 495, 495, 496, 496, 1072, 1072, 1074, 1074, 1074, 1074, 1075, 1075, 1118, 1118, 1118, 1118, 1119, 1119, 1120, 1120, 1183, 1183, 1186, 1186, 1186, 1186, 1189, 1189, 1206, 1206, 1208, 1208, 1233, 1233, 1242, 1242, 1260, 1260, 1262, 1262, 1263, 1263, 1265, 1265, 1300, 1300, 1300, 1300, 1302, 1302, 1303, 1303, 1634, 1634, 1635, 1635, 1639, 1639, 1643, 1643, 1658, 1658, 1660, 1660, 1661, 1661, 1662, 1662, 2361, 2361, 2361, 2361, 2362, 2362, 2362, 2362, 2393, 2393, 2394, 2394, 2397, 2397, 2403, 2403, 2404, 2404, 2407, 2407, 2411, 2411, 2412, 2412, 2458, 2458, 2461, 2461, 2462, 2462, 2463, 2463, 3420, 3420, 3420, 3420, 3421, 3421, 3421, 3421, 3513, 3513, 3513, 3513, 3515, 3515, 3517, 3517, 3541, 3541, 3541, 3541, 3542, 3542, 3542, 3542], "q = (0, 1/2, 1/2)": [67, 67, 67, 67, 76, 76, 76, 76, 106, 106, 106, 106, 123, 123, 123, 123, 129, 129, 129, 129, 131, 131, 131, 131, 148, 148, 148, 148, 155, 155, 155, 155, 168, 168, 168, 168, 172, 172, 172, 172, 201, 201, 201, 201, 215, 215, 215, 215, 222, 222, 222, 222, 253, 253, 253, 253, 264, 264, 264, 264, 277, 277, 277, 277, 282, 282, 282, 282, 318, 318, 318, 318, 330, 330, 330, 330, 359, 359, 359, 359, 374, 374, 374, 374, 424, 424, 424, 424, 452, 452, 452, 452, 475, 475, 475, 475, 480, 480, 480, 480, 488, 488, 488, 488, 497, 497, 497, 497, 1072, 1072, 1072, 1072, 1075, 1075, 1075, 1075, 1118, 1118, 1118, 1118, 1119, 1119, 1119, 1119, 1184, 1184, 1184, 1184, 1187, 1187, 1187, 1187, 1207, 1207, 1207, 1207, 1238, 1238, 1238, 1238, 1261, 1261, 1261, 1261, 1264, 1264, 1264, 1264, 1300, 1300, 1300, 1300, 1302, 1302, 1302, 1302, 1634, 1634, 1634, 1634, 1642, 1642, 1642, 1642, 1659, 1659, 1659, 1659, 1662, 1662, 1662, 1662, 2361, 2361, 2361, 2361, 2362, 2362, 2362, 2362, 2394, 2394, 2394, 2394, 2399, 2399, 2399, 2399, 2407, 2407, 2407, 2407, 2411, 2411, 2411, 2411, 2459, 2459, 2459, 2459, 2463, 2463, 2463, 2463, 3420, 3420, 3420, 3420, 3421, 3421, 3421, 3421, 3513, 3513, 3513, 3513, 3516, 3516, 3516, 3516, 3541, 3541, 3541, 3541, 3542, 3542, 3542, 3542], "q = (1/2, 0, 0)": [69, 69, 75, 75, 96, 96, 98, 98, 101, 101, 102, 102, 111, 111, 118, 118, 122, 122, 125, 125, 133, 133, 135, 135, 141, 141, 144, 144, 148, 148, 151, 151, 156, 156, 163, 163, 168, 168, 182, 182, 189, 189, 203, 203, 210, 210, 217, 217, 223, 223, 229, 229, 258, 258, 259, 259, 264, 264, 267, 267, 274, 274, 275, 275, 286, 286, 290, 290, 314, 314, 319, 319, 325, 325, 326, 326, 358, 358, 360, 360, 369, 369, 376, 376, 420, 420, 420, 420, 441, 441, 452, 452, 471, 471, 476, 476, 479, 479, 481, 481, 482, 482, 485, 485, 500, 500, 506, 506, 1072, 1072, 1073, 1073, 1075, 1075, 1075, 1075, 1114, 1114, 1115, 1115, 1120, 1120, 1121, 1121, 1182, 1182, 1184, 1184, 1188, 1188, 1189, 1189, 1222, 1222, 1222, 1222, 1227, 1227, 1228, 1228, 1259, 1259, 1260, 1260, 1266, 1266, 1266, 1266, 1300, 1300, 1300, 1300, 1302, 1302, 1303, 1303, 1634, 1634, 1635, 1635, 1647, 1647, 1648, 1648, 1649, 1649, 1650, 1650, 1668, 1668, 1669, 1669, 2358, 2358, 2358, 2358, 2363, 2363, 2364, 2364, 2389, 2389, 2390, 2390, 2395, 2395, 2400, 2400, 2407, 2407, 2408, 2408, 2408, 2408, 2415, 2415, 2456, 2456, 2459, 2459, 2465, 2465, 2467, 2467, 3420, 3420, 3420, 3420, 3421, 3421, 3423, 3423, 3513, 3513, 3513, 3513, 3516, 3516, 3517, 3517, 3540, 3540, 3540, 3540, 3542, 3542, 3543, 3543], "q = (1/2, 1/2, 1/2)": [78, 78, 78, 78, 91, 91, 91, 91, 109, 109, 109, 109, 114, 114, 114, 114, 122, 122, 122, 122, 135, 135, 135, 135, 141, 141, 141, 141, 149, 149, 149, 149, 165, 165, 165, 165, 172, 172, 172, 172, 201, 201, 201, 201, 220, 220, 220, 220, 226, 226, 226, 226, 256, 256, 256, 256, 266, 266, 266, 266, 274, 274, 274, 274, 294, 294, 294, 294, 314, 314, 314, 314, 318, 318, 318, 318, 362, 362, 362, 362, 369, 369, 369, 369, 430, 430, 430, 430, 437, 437, 437, 437, 473, 473, 473, 473, 479, 479, 479, 479, 482, 482, 482, 482, 505, 505, 505, 505, 1072, 1072, 1072, 1072, 1075, 1075, 1075, 1075, 1116, 1116, 1116, 1116, 1120, 1120, 1120, 1120, 1183, 1183, 1183, 1183, 1189, 1189, 1189, 1189, 1222, 1222, 1222, 1222, 1226, 1226, 1226, 1226, 1261, 1261, 1261, 1261, 1265, 1265, 1265, 1265, 1301, 1301, 1301, 1301, 1302, 1302, 1302, 1302, 1639, 1639, 1639, 1639, 1644, 1644, 1644, 1644, 1657, 1657, 1657, 1657, 1659, 1659, 1659, 1659, 2361, 2361, 2361, 2361, 2362, 2362, 2362, 2362, 2396, 2396, 2396, 2396, 2399, 2399, 2399, 2399, 2401, 2401, 2401, 2401, 2412, 2412, 2412, 2412, 2457, 2457, 2457, 2457, 2465, 2465, 2465, 2465, 3420, 3420, 3420, 3420, 3422, 3422, 3422, 3422, 3513, 3513, 3513, 3513, 3516, 3516, 3516, 3516, 3541, 3541, 3541, 3541, 3542, 3542, 3542, 3542], "q = (1/2, 1/2, 0)": [81, 81, 84, 84, 93, 93, 94, 94, 103, 103, 110, 110, 113, 113, 121, 121, 122, 122, 122, 122, 126, 126, 130, 130, 141, 141, 143, 143, 146, 146, 155, 155, 158, 158, 167, 167, 171, 171, 177, 177, 198, 198, 204, 204, 220, 220, 220, 220, 228, 228, 228, 228, 256, 256, 258, 258, 265, 265, 265, 265, 269, 269, 274, 274, 294, 294, 295, 295, 311, 311, 314, 314, 317, 317, 320, 320, 361, 361, 364, 364, 367, 367, 371, 371, 427, 427, 430, 430, 436, 436, 441, 441, 471, 471, 473, 473, 478, 478, 480, 480, 481, 481, 485, 485, 503, 503, 507, 507, 1072, 1072, 1074, 1074, 1074, 1074, 1075, 1075, 1116, 1116, 1116, 1116, 1119, 1119, 1120, 1120, 1182, 1182, 1184, 1184, 1188, 1188, 1189, 1189, 1219, 1219, 1223, 1223, 1224, 1224, 1229, 1229, 1260, 1260, 1262, 1262, 1264, 1264, 1265, 1265, 1300, 1300, 1301, 1301, 1302, 1302, 1302, 1302, 1639, 1639, 1641, 1641, 1641, 1641, 1646, 1646, 1656, 1656, 1658, 1658, 1659, 1659, 1660, 1660, 2361, 2361, 2361, 2361, 2362, 2362, 2362, 2362, 2394, 2394, 2396, 2396, 2399, 2399, 2400, 2400, 2401, 2401, 2403, 2403, 2409, 2409, 2414, 2414, 2456, 2456, 2460, 2460, 2463, 2463, 2466, 2466, 3420, 3420, 3421, 3421, 3421, 3421, 3422, 3422, 3513, 3513, 3513, 3513, 3516, 3516, 3516, 3516, 3541, 3541, 3541, 3541, 3541, 3541, 3541, 3541], "q = (1/2, 0, 1/2)": [81, 81, 81, 81, 89, 89, 89, 89, 101, 101, 101, 101, 114, 114, 114, 114, 121, 121, 121, 121, 135, 135, 135, 135, 144, 144, 144, 144, 150, 150, 150, 150, 160, 160, 160, 160, 172, 172, 172, 172, 199, 199, 199, 199, 214, 214, 214, 214, 222, 222, 222, 222, 258, 258, 258, 258, 267, 267, 267, 267, 275, 275, 275, 275, 288, 288, 288, 288, 316, 316, 316, 316, 325, 325, 325, 325, 359, 359, 359, 359, 373, 373, 373, 373, 420, 420, 420, 420, 446, 446, 446, 446, 473, 473, 473, 473, 480, 480, 480, 480, 484, 484, 484, 484, 501, 501, 501, 501, 1072, 1072, 1072, 1072, 1075, 1075, 1075, 1075, 1115, 1115, 1115, 1115, 1121, 1121, 1121, 1121, 1183, 1183, 1183, 1183, 1189, 1189, 1189, 1189, 1223, 1223, 1223, 1223, 1227, 1227, 1227, 1227, 1260, 1260, 1260, 1260, 1266, 1266, 1266, 1266, 1300, 1300, 1300, 1300, 1302, 1302, 1302, 1302, 1634, 1634, 1634, 1634, 1647, 1647, 1647, 1647, 1649, 1649, 1649, 1649, 1669, 1669, 1669, 1669, 2358, 2358, 2358, 2358, 2364, 2364, 2364, 2364, 2389, 2389, 2389, 2389, 2397, 2397, 2397, 2397, 2407, 2407, 2407, 2407, 2413, 2413, 2413, 2413, 2457, 2457, 2457, 2457, 2466, 2466, 2466, 2466, 3420, 3420, 3420, 3420, 3422, 3422, 3422, 3422, 3513, 3513, 3513, 3513, 3516, 3516, 3516, 3516, 3540, 3540, 3540, 3540, 3542, 3542, 3542, 3542]}, "dispersion_cm-1": {"(ζ, 0, 0)": {"ζ = 0": [0, 0, 0, 46, 62, 87, 92, 104, 105, 108, 109, 110, 113, 118, 119, 124, 124, 124, "…", 3540, 3542, 3542, 3542, 3543], "ζ = 1/4*": [34, 39, 68, 76, 78, 89, 96, 98, 102, 103, 103, 108, 110, 113, 113, "…", 3540, 3540, 3542, 3542, 3543, 3543], "ζ = 1/2": [69, 69, 75, 75, 96, 96, 98, 98, 101, 101, 102, 102, 111, 111, 118, 118, 122, 122, 125, 125, 133, 133, 135, 135, 141, 141, 144, 144, 148, 148, "…", 3517, 3517, 3540, 3540, 3540, 3540, 3542, 3542, 3543, 3543]}, "(0, ζ, 0)": {"ζ = 0": [0, 0, 0, 46, 62, 87, 92, 104, 105, 108, 109, 110, 113, 118, 119, 124, 124, 124, "…", 3542, 3542, 3542, 3542, 3543], "ζ = 1/4*": [32, 34, 57, 58, 77, 87, 88, 90, 96, 97, 107, 115, 117, 119, 119, "…", 3542, 3542, 3542, 3542, 3543], "ζ = 1/2": [63, 63, 65, 65, 81, 81, 87, 87, 98, 98, 104, 104, 120, 120, 121, 121, 123, 123, 130, 130, 135, 135, 137, 137, 143, 143, 149, 149, 153, 153, "…", 3517, 3517, 3541, 3541, 3541, 3541, 3541, 3541, 3543, 3543]}, "(0, 0, ζ)": {"ζ = 0": [0, 0, 0, 46, 62, 87, 92, 104, 105, 108, 109, 110, 113, 118, 119, 124, 124, 124, "…", 3540, 3542, 3542, 3542, 3543], "ζ = 1/4*": [17, 22, 38, 42, 57, 88, 91, 98, 105, 109, 110, 112, 114, 116, 120, "…", 3540, 3540, 3540, 3540, 3542, 3542, 3542, 3543], "ζ = 1/2": [32, 32, 42, 42, 73, 73, 89, 89, 109, 109, 110, 110, 117, 117, 117, 117, 125, 125, 128, 128, 134, 134, 138, 138, 140, 140, 141, 141, 150, 150, "…", 3520, 3520, 3540, 3540, 3540, 3540, 3542, 3542, 3543, 3543]}}, "density_of_states": {"bin_width_cm-1": 200, "percent_of_modes": [18, 18, 11, 0, 0, 11, 11, 0, 7, 0, 0, 7, 7, 0, 0, 0, 0, 11]}, "mean_frequency_cm-1": 1198, "mean_frequency_by_element_cm-1": {"Ca": 173, "B": 570, "N": 503, "H": 1461}, "debye_temperature_of_the_mean_frequency_K": 2299, "widest_gap_cm-1": 952, "branch_groups": [{"branches": 76, "range_cm-1": [0, 338], "kinetic_energy_percent": {"H": 38, "N": 24, "B": 22, "Ca": 15}}, {"branches": 8, "range_cm-1": [348, 385], "kinetic_energy_percent": {"H": 87}}, {"branches": 24, "range_cm-1": [404, 511], "kinetic_energy_percent": {"H": 89}}, {"branches": 8, "range_cm-1": [1071, 1075], "kinetic_energy_percent": {"H": 84, "B": 16}}, {"branches": 8, "range_cm-1": [1113, 1121], "kinetic_energy_percent": {"H": 85, "B": 15}}, {"branches": 8, "range_cm-1": [1182, 1190], "kinetic_energy_percent": {"H": 87, "B": 12}}, {"branches": 16, "range_cm-1": [1203, 1266], "kinetic_energy_percent": {"H": 92}}, {"branches": 8, "range_cm-1": [1298, 1303], "kinetic_energy_percent": {"H": 100}}, {"branches": 16, "range_cm-1": [1629, 1675], "kinetic_energy_percent": {"H": 95}}, {"branches": 8, "range_cm-1": [2358, 2364], "kinetic_energy_percent": {"H": 99}}, {"branches": 16, "range_cm-1": [2385, 2416], "kinetic_energy_percent": {"H": 91}}, {"branches": 8, "range_cm-1": [2456, 2467], "kinetic_energy_percent": {"H": 91}}, {"branches": 8, "range_cm-1": [3419, 3423], "kinetic_energy_percent": {"H": 97}}, {"branches": 8, "range_cm-1": [3513, 3520], "kinetic_energy_percent": {"H": 92}}, {"branches": 8, "range_cm-1": [3539, 3543], "kinetic_energy_percent": {"H": 92}}], "zero_point_energy_meV_per_atom": 222.9, "vibrational_free_energy_meV_per_atom": {"50 K": 223, "100 K": 222, "200 K": 216, "298 K": 206, "600 K": 155, "1000 K": 50}, "vibrational_entropy_J_per_K_mol_atoms": {"50 K": 0.8, "100 K": 3.1, "200 K": 7.8, "298 K": 11.7, "600 K": 20.6, "1000 K": 29.3}, "isochoric_heat_capacity_J_per_K_mol_atoms": {"50 K": 1.9, "100 K": 5.0, "200 K": 8.7, "298 K": 10.7, "600 K": 15.1, "1000 K": 18.7}, "isochoric_specific_heat_at_298_K_J_per_g_K": 1.96, "mean_on_site_force_constant_N_per_m": {"Ca": 99, "B": 504, "N": 792, "H": 197}, "rms_displacement_along_one_axis_at_298_K_Å": {"Ca": 0.13, "B": 0.148, "N": 0.164, "H": 0.257}, "rms_displacement_along_one_axis_at_0_K_Å": {"Ca": 0.058, "B": 0.082, "N": 0.083, "H": 0.172}, "rms_displacement_by_axis_at_298_K_Å": {"Ca": {"a": 0.128, "b": 0.132, "c": 0.131}, "B": {"a": 0.148, "b": 0.142, "c": 0.154}, "N": {"a": 0.166, "b": 0.176, "c": 0.149}, "H": {"a": 0.256, "b": 0.268, "c": 0.247}}}, "structure": {"cell": {"a": 6.371, "b": 8.074, "c": 12.039}, "sites": [["Ca", "4c", 0, 0.2483, 0.25], ["B", "8d", 0.2309, 0.4714, 0.6583], ["N", "8d", 0.2571, 0.2553, 0.9133], ["H", "8d", 0.0953, 0.4534, 0.1083], ["H", "8d", 0.1136, 0.2933, 0.886], ["H", "8d", 0.1022, 0.0193, 0.1085], ["H", "8d", 0.177, 0.3263, 0.6658], ["H", "8d", 0.2335, 0.1434, 0.9498], ["H", "8d", 0.2054, 0.1674, 0.4771], ["H", "8d", 0.2425, 0.0254, 0.7523]], "relaxed_in": "r²SCAN+rVV10", "starting_structure": "a calculated one from the Materials Project"}, "ground_state": {"method": "r²SCAN+rVV10", "program": "dft", "energy_above_hull_meV_per_atom": 0, "magnetic_order": "none"}, "notes_on_the_results": {"notes": ["The optical frequencies at Γ are without the shift of the longitudinal modes, which takes none above the highest.", "The zone's boundary is listed only where a wave doubles the cell. The softest mode there has 41% of its kinetic energy on Ca, 26% on N, 20% on B and 13% on H, and moves the atoms mostly along a.", "The displacements are rough, since they rest on long waves that slide layers, chains or molecules past one another."]}, "run_times": {"this_property": ["r²SCAN+rVV10 single point, 263 runs: from 10 s (76 atoms, 32 k-points) to 37 s (152 atoms, 16 k-points) on 16 vCPUs (AMD EPYC), summing to 1.7 h.", "r²SCAN DFPT permittivity and Born charges with their ground state (76 atoms, 18 k-points, further k-points of its own for the field's response): 19 s on 16 vCPUs (AMD EPYC).", "phonopy, phonon spectrum and thermal properties from given force constants (76 atoms): 25 s on 4 vCPUs (AMD EPYC).", "phonopy, phonon density of states from given force constants (76 atoms): 8 s on 4 vCPUs (AMD EPYC).", "phonopy, phonon dispersion from given force constants (76 atoms): 4 s on 4 vCPUs (AMD EPYC).", "Together these used 27 vCPU-hours."]}}